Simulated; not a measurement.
{"formula": "Ba2MnBr6", "space_group": "P2_1/c", "property": "a calculation that gave no result", "of": {"calculation": "magnetocrystalline anisotropy", "settings": {"functional": "r2SCAN", "self-consistent": false}}, "method": {"name": "magnetocrystalline anisotropy, for the crystal as relaxed in r²SCAN+U+rVV10 (U = 1.7 eV on Mn)", "program": "dft"}, "notes": ["The remaining notes are on the crystal's structure and ground state.", "In our tests on five chlorides and bromides, the gap in r²SCAN with a U was up to 1.5 eV too narrow.", "r²SCAN+U+rVV10 can choose the wrong magnetic order, or give one to a crystal that really has none."], "structure": {"cell": {"a": 6.917, "b": 8.281, "c": 12.081, "beta": 123.49}, "sites": [["Ba", "4e", 0.2873, 0.106, 0.7427], ["Mn", "2a", 0, 0, 0], ["Br", "4e", 0.1621, 0.0194, 0.2555], ["Br", "4e", 0.2101, 0.7032, 0.049], ["Br", "4e", 0.3734, 0.1672, 0.0471]], "relaxed_in": "r²SCAN+U+rVV10 (U = 1.7 eV on Mn)", "starting_structure": "a calculated one from the Alexandria database"}, "ground_state": {"method": "r²SCAN+U+rVV10", "program": "dft", "energy_above_hull_meV_per_atom": 5, "magnetic_order": "antiferromagnetic"}, "notes_on_the_results": {"notes": ["The anisotropy is not settled, since spin–orbit coupling cants the spins or mixes the levels too strongly for second variation to hold. Second variation gives K = 0.0076 MJ/m³, which isn't given as a value. Spin–orbit coupling is added to the collinear state by second variation. In r²SCAN the spin moments within atomic spheres are Mn ±4.48 μB. This calculation leaves out the U, so its moments and gap differ from the ground state's. Without spin–orbit coupling, and on a rough k-mesh, the gap is about 3.3 eV. The finest k-mesh has 192 points, with 305 empty bands and a smearing of 0.05 eV."]}, "run_times": {"this_calculation": ["r²SCAN single point with force-theorem magnetic anisotropy, 2 runs (18 atoms, 24 k-points, spin-polarised): 2.0 min and 8.5 min (192-point k-mesh for the non-self-consistent bands) on 16 vCPUs (Intel Xeon).", "pymatgen, Ewald sums of magnetic dipoles: 1 s on 4 vCPUs (AMD EPYC).", "Together these used 2.8 vCPU-hours."]}}